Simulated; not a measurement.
{"fragment": "Cu(CH3C(CH2)CH3)", "formula": "CuC4H8", "face": "θ-CuAl₂(101)", "about": "Part of a network of reactions for the thermal atomic layer deposition of CuAl2 on itself. The slab was cut from the crystal at rev-vdW-DF2's lattice (a = 6.044, c = 4.870 Å), and is 6.3 Å thick, with its lowest 42% of atoms held and Al and Cu outermost. In rev-vdW-DF2 its surface energy is 20% above that of the lowest face that was tried, (001), at chemical potentials midway between those of the film's equilibria with its two neighbouring solids. In rev-vdW-DF2's tests of this slab with Cl, CO and an adatom, a finer k-mesh than the energies' moved an energy of adsorption by up to 0.03 eV (2.5%), a wider cell (where the site was the same) by 0.01 eV (1.1%), and more held layers by 0.11 eV (10.4%), where the percentages are of those energies' mean size. By rev-vdW-DF2's static energies this ending would take up more Al even at the film's Al-poor limit, so a lone fragment here binds to a face that would probably be partly covered. The film is taken to be this form of the crystal, though it may grow in another, or be amorphous.", "method": "Plane-wave PAW DFT. rev-vdW-DF2 made the structures and vibrations, from starts that learned potentials proposed, and r²SCAN+rVV10, optB88-vdW and RPBE are single points on those structures. optB88-vdW is close kin to rev-vdW-DF2, so their agreement shows little, and RPBE has no dispersion, so it binds large fragments too weakly. A star marks what is adsorbed. Each fragment is alone in its cell on a clean face, where a film that grows is crowded and rough. Energies are electronic, with no zero-point energy unless they say so. The slab is Al48Cu24, with its lowest 30 atoms held, in a cell of 1.41 nm² by 25 Å, with a dipole correction. Its k-mesh is 2×2 shifted for structures and 3×3 shifted for energies, which are extrapolated from a Gaussian smearing of 0.2 eV. Each energy had a search for lower electronic states. rev-vdW-DF2's also tested for a magnet, and the other methods have spin only where it found one. Free molecules and solids were relaxed in rev-vdW-DF2 too, in cells and meshes of their own, and each method has one cutoff for them and the slab. Atoms count as bonded within 1.22 times the sum of their covalent radii plus 0.1 Å, and hollows of different stacking aren't told apart. Wavenumbers are with the slab held still, so by the reduced mass the stretch of a bond to one of its atoms is too low, by up to about half where that atom is much the lighter.", "search": "The learned potential PET-MAD relaxed 112 starts, which were made by docking it at random sites. It then tried 96 changes to the lowest. Another learned potential relaxed 144 more starts. DFT relaxed 5 of the proposed structures.", "known_errors": ["Against 9 binding energies of H, O and small molecules on Ru, Rh and Ir, derived from measurements, the mean absolute error was 0.33 eV (29% of the mean size) in rev-vdW-DF2, 0.49 (43%) in r²SCAN+rVV10, 0.33 (29%) in optB88-vdW and 0.29 (25%) in RPBE. In rev-vdW-DF2, all of them were too strong. RPBE's error is mostly that of NH₃ and two alkanes, which it binds too weakly or not at all. In rev-vdW-DF2, 7 differences between them of over 0.2 eV (0.61 on average) were 25% off, and 100% had the right sign. So rev-vdW-DF2 missed our pass mark (0.2 eV and 25%, with differences under 50% off and 85% right in sign). Trends between faces are barely tested. No measured case had a halogen, a precursor or a large ligand, or was on Mo or a compound.", "In all 26 whole reactions that were checked against tabulated enthalpies (of metal halides, carbonyls and RuO₄), all four methods put the way from the gaseous precursor to the film too far uphill, by a mean 1.6 to 1.9 eV a molecule (47% to 57% of the mean size). Their spread doesn't show this error, and how it's shared among the steps is unknown.", "A random 75 early fragments were searched again, about three times as hard and from another seed. In rev-vdW-DF2 that found a state over 0.1 eV lower (3% of a mean formation energy) in 6 of them, by at most 0.8 eV. The larger ones among them had had about 50 to 65 starts on PET-MAD, where later ones have 112."], "first_starts_that_became_something_else_on_PET-MAD": {"Cu* + CH3C(CH2)CH3*": 1}, "formation_energy_eV": {"reaction": "Cu(solid) + 4 CH4(g) → Cu(CH3C(CH2)CH3)* + 4 H2(g)", "rev-vdW-DF2": 2.65, "r²SCAN+rVV10": 2.91, "optB88-vdW": 2.62, "RPBE": 3.61, "range": "0.99 eV, 34% of their mean size (0.29 eV without RPBE)", "signs": "agree"}, "in_rev-vdW-DF2": {"bonded": "Cu to 5 Al and 1 Cu", "bonds_to_the_slab_Å": {"Cu1–Al(s)": [2.49, 2.6, 2.62, 2.63, 2.86], "Cu1–Cu(s)": [2.59]}, "own_bonds_Å": {"Cu1–C2": 2.22, "C2–C5": 1.37, "C5–C6": 1.5, "C5–C10": 1.5}, "bader_charge_e": -0.58, "bader_charges_e": {"Cu1": -0.61, "C2": -0.13, "C5": -0.03, "C6": 0.01, "C10": 0.02}, "work_function_eV": {"clean": 4.6, "with_it": 3.96}, "d_band_centre_of_the_bonded_atoms_when_clean_eV": -3.3, "largest_move_of_a_slab_atom_Å": 0.11, "wavenumbers_cm-1": "39 46 71 87 95 111 134 161 188 211 269 382 417 428 747 797 879 925 947 983 1037 1047 1268 1354 1359 1369 1404 1416 1426 1441 1561 2913 2922 2962 2971 3014 3021 3034 3121", "poses_and_their_eV_above_it_on_the_structures_mesh": [["Cu to 5 Al and 1 Cu", 0.0], ["Cu to 5 Al and 1 Cu; C to 1 Al (×2)", 0.36], ["Cu to 5 Al and 1 Cu; C to 1 Al (×2)", 0.44]], "structure_Å": "Cu1 0.00 0.00 0.51; C2 0.44 -0.49 2.63; H3 0.36 -1.58 2.59; H4 1.44 -0.07 2.67; C5 -0.65 0.27 2.97; C6 -2.00 -0.34 3.22; H7 -2.24 -0.24 4.30; H8 -2.03 -1.41 2.97; H9 -2.79 0.18 2.66; C10 -0.53 1.73 3.28; H11 0.46 2.13 3.04; H12 -1.29 2.32 2.75; H13 -0.71 1.88 4.36; Al(s) 0.43 0.21 -1.94; Al(s) -1.58 1.71 -0.64; Al(s) 1.43 -2.18 -0.66; Cu(s) 2.47 0.13 -0.28; Al(s) 1.16 2.29 -0.04; Al(s) -1.94 -1.66 -0.09"}, "run_times": ["a search for a fragment's poses with the learned potential PET-MAD (85 atoms): 671 s on 16 vCPUs (AMD EPYC).", "relaxations with a learned potential, and not DFT (85 atoms): 26 s on one shared H100.", "rev-vdW-DF2 relaxation of a slab, 6 runs (72 to 85 atoms): 53 to 454 s each on 16 vCPUs (AMD EPYC, Intel Xeon).", "rev-vdW-DF2 single point on a slab, with a search for lower electronic states, 3 runs (72 to 85 atoms): 18 to 426 s each on 16 vCPUs (AMD EPYC, Intel Xeon).", "r²SCAN+rVV10 single point on a slab, with a search for lower electronic states, 2 runs (72 to 85 atoms): 186 to 322 s each on 16 vCPUs (AMD EPYC, Intel Xeon).", "optB88-vdW single point on a slab, with a search for lower electronic states, 2 runs (72 to 85 atoms): 32 to 56 s each on 16 vCPUs (AMD EPYC, Intel Xeon).", "RPBE single point on a slab, with a search for lower electronic states, 2 runs (72 to 85 atoms): 27 to 65 s each on 16 vCPUs (AMD EPYC, Intel Xeon).", "rev-vdW-DF2 force constants of an adsorbate by finite differences in the DFT code, 3 runs (85 atoms): 319 to 1,041 s each on 16 vCPUs (AMD EPYC, Intel Xeon)."]}